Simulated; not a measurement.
{"fragment": "CH2NH2", "formula": "CH4N", "face": "TaSi₂(10-12)", "about": "Part of a network of reactions for the thermal atomic layer deposition of TaSi2 on itself. The slab was cut from the crystal at rev-vdW-DF2's lattice (a = 4.800, c = 6.586 Å), and is 7.6 Å thick, with its lowest 52% of atoms held and Si outermost. In rev-vdW-DF2 it had the lowest surface energy of 24 endings of 6 low-index faces that aren't polar, each in its smallest cell, at chemical potentials midway between those of the film's equilibria with its two neighbouring solids. In rev-vdW-DF2's tests of this slab with Cl, CO and an adatom, a finer k-mesh than the energies' moved an energy of adsorption by up to 0.009 eV (0.6%), a wider cell (where the site was the same) by 0.01 eV (0.7%), and more held layers by 0.06 eV (3.8%), where the percentages are of those energies' mean size.", "method": "Plane-wave PAW DFT. rev-vdW-DF2 made the structures and vibrations, from starts that learned potentials proposed, and r²SCAN+rVV10, optB88-vdW and RPBE are single points on those structures. optB88-vdW is close kin to rev-vdW-DF2, so their agreement shows little, and RPBE has no dispersion, so it binds large fragments too weakly. A star marks what is adsorbed. Each fragment is alone in its cell on a clean face, where a film that grows is crowded and rough. Energies are electronic, with no zero-point energy unless they say so. The slab is Ta27Si60, with its lowest 45 atoms held, in a cell of 1.53 nm² by 22.5 Å, with a dipole correction. Its k-mesh is 2×2 shifted for structures and 3×3 shifted for energies, which are extrapolated from a Gaussian smearing of 0.2 eV. Each energy had a search for lower electronic states. rev-vdW-DF2's also tested for a magnet, and the other methods have spin only where it found one. Free molecules and solids were relaxed in rev-vdW-DF2 too, in cells and meshes of their own, and each method has one cutoff for them and the slab. Atoms count as bonded within 1.22 times the sum of their covalent radii plus 0.1 Å, and hollows of different stacking aren't told apart. Wavenumbers are with the slab held still, so by the reduced mass the stretch of a bond to one of its atoms is too low, by up to about half where that atom is much the lighter.", "search": "The learned potential PET-MAD relaxed 40 starts, which were made by docking it at random sites. It then tried 16 changes to the lowest. Another learned potential relaxed 96 more starts. DFT relaxed 3 of the proposed structures.", "known_errors": ["Against 9 binding energies of H, O and small molecules on Ru, Rh and Ir, derived from measurements, the mean absolute error was 0.33 eV (29% of the mean size) in rev-vdW-DF2, 0.49 (43%) in r²SCAN+rVV10, 0.33 (29%) in optB88-vdW and 0.29 (25%) in RPBE. In rev-vdW-DF2, all of them were too strong. RPBE's error is mostly that of NH₃ and two alkanes, which it binds too weakly or not at all. In rev-vdW-DF2, 7 differences between them of over 0.2 eV (0.61 on average) were 25% off, and 100% had the right sign. So rev-vdW-DF2 missed our pass mark (0.2 eV and 25%, with differences under 50% off and 85% right in sign). Trends between faces are barely tested. No measured case had a halogen, a precursor or a large ligand, or was on Mo or a compound.", "A random 75 early fragments were searched again, about three times as hard and from another seed. In rev-vdW-DF2 that found a state over 0.1 eV lower (3% of a mean formation energy) in 6 of them, by at most 0.8 eV. The larger ones among them had had about 50 to 65 starts on PET-MAD, where later ones have 112."], "formation_energy_eV": {"reaction": "CH4(g) + NH3(g) → CH2NH2* + 1.5 H2(g)", "rev-vdW-DF2": 0.06, "r²SCAN+rVV10": 0.06, "optB88-vdW": 0.05, "RPBE": 0.95, "range": "0.90 eV, 321% of their mean size (0.01 eV without RPBE)", "signs": "agree"}, "in_rev-vdW-DF2": {"bonded": "C to 1 Si; N to 1 Ta", "bonds_to_the_slab_Å": {"C1–Si(s)": [1.92], "N4–Ta(s)": [2.34]}, "own_bonds_Å": {"C1–H2": 1.1, "C1–H3": 1.1, "C1–N4": 1.49, "N4–H5": 1.03, "N4–H6": 1.03}, "bader_charge_e": -0.62, "bader_charges_e": {"C1": -0.35, "H2": 0.02, "H3": 0.04, "N4": -1.06, "H5": 0.37, "H6": 0.36}, "work_function_eV": {"clean": 4.94, "with_it": 4.46}, "d_band_centre_of_the_bonded_atoms_when_clean_eV": 0.61, "largest_move_of_a_slab_atom_Å": 0.25, "poses_and_their_eV_above_it_on_the_structures_mesh": [["C to 1 Si; N to 1 Ta", 0.0], ["C to 1 Si; N to 1 Ta", 0.13], ["C to 1 Si; N to 1 Ta", 0.2]], "structure_Å": "C1 0.00 0.00 1.34; H2 -0.47 0.70 2.04; H3 0.93 -0.37 1.79; N4 -0.88 -1.16 1.02; H5 -0.82 -1.90 1.73; H6 -1.86 -0.85 1.01; Si(s) 0.46 0.76 -0.36; Ta(s) -0.51 -1.95 -1.15"}, "run_times": ["a search for a fragment's poses with the learned potential PET-MAD (93 atoms): 260 s on 16 vCPUs (Intel Xeon).", "relaxations with a learned potential, and not DFT (93 atoms): 11 s on one shared H100.", "rev-vdW-DF2 relaxation of a slab, 4 runs (87 to 93 atoms): 36 to 258 s each on 16 vCPUs (AMD EPYC, Intel Xeon).", "rev-vdW-DF2 single point on a slab, with a search for lower electronic states, 3 runs (87 to 93 atoms): 24 to 293 s each on 16 vCPUs (AMD EPYC).", "r²SCAN+rVV10 single point on a slab, with a search for lower electronic states, 2 runs (87 to 93 atoms): 109 to 187 s each on 16 vCPUs (AMD EPYC).", "optB88-vdW single point on a slab, with a search for lower electronic states, 2 runs (87 to 93 atoms): 45 to 96 s each on 16 vCPUs (AMD EPYC, Intel Xeon).", "RPBE single point on a slab, with a search for lower electronic states, 2 runs (87 to 93 atoms): 39 to 127 s each on 16 vCPUs (AMD EPYC, Intel Xeon).", "rev-vdW-DF2 force constants of an adsorbate by finite differences in the DFT code (93 atoms): 558 s on 16 vCPUs (AMD EPYC)."]}